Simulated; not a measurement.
{"formula": "YBi2O4F", "space_group": "P4/mmm", "property": "elastic stiffness", "method": {"name": "r²SCAN, from the stresses under strains of about 1% with the atoms relaxed, at 0 K", "program": "dft", "known_error": "In our tests of r²SCAN on semiconductors and insulators without moments, the bulk modulus was typically 6% from the measured one (167 crystals), and the shear modulus 4%, mostly too high (57)."}, "notes": ["The constants are the independent ones, in Voigt's notation, with x along a and y in the plane of a and b.", "The values leave out spin–orbit coupling.", "The remaining notes are on the crystal's structure and ground state.", "The gap in r²SCAN is typically 20 to 30% too narrow, by our tests.", "With spin–orbit coupling a gap in r²SCAN is usually too narrow, so it needn't be nearer the real one than the gap without."], "values": {"bulk_modulus_GPa": null, "shear_modulus_GPa": null, "young_modulus_GPa": null, "poisson_ratio": null, "elastically_stable": false, "elastic_constants_GPa": {"C11": 191, "C12": 98.3, "C13": 36.2, "C33": 151, "C44": -42.4, "C66": 90.9}, "density_g_per_cm3": 7.94}, "structure": {"cell": {"a": 3.803, "c": 8.534}, "sites": [["Y", "1a", 0, 0, 0], ["Bi", "2h", 0.5, 0.5, 0.2951], ["O", "4i", 0, 0.5, 0.163], ["F", "1b", 0, 0, 0.5]], "relaxed_in": "r²SCAN", "starting_structure": "a calculated one from the Open Quantum Materials Database"}, "ground_state": {"method": "r²SCAN", "program": "dft", "energy_above_hull_meV_per_atom": 30, "magnetic_order": "none"}, "notes_on_the_results": {"notes": ["The crystal is mechanically unstable, and has no moduli: the strain ε₄ lowers its energy."]}, "run_times": {"this_property": ["r²SCAN relaxation in a fixed cell for the elastic constants, 5 runs (8 atoms, 144 k-points): from 8 s (1 step) to 24 s (5 steps) on 4 vCPUs (AMD EPYC), summing to 90 s."]}}